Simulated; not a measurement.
{"formula": "K2YPaS4", "space_group": "P2/m", "property": "relaxed structure and formation energy", "method": {"name": "r²SCAN+rVV10", "program": "dft", "known_error": "On compounds of Pa to Cm in our tests, with or without rVV10, it missed over 50 measured formation enthalpies by 0.07 to 0.08 eV per atom and 147 volumes by 2.2% on average. Its competing phases and elements may have used any of our builds. Put on one zero, their energies agreed within 0.13 meV per atom in nine of ten, but about one magnetic run in fifty ended in another state."}, "notes": ["A learned potential took the relaxation's first steps, and DFT finished it. No distortion of lower symmetry was looked for, except any that an order of spins or orbitals brings, so the crystal may be unstable against one.", "The values with spin–orbit coupling rest on a further run, with no atom moved and the spins started along c. All the others leave it out. With Pa to Cm we haven't tested the coupling's effect on the formation energy against measurement, and it can differ much between functionals and between programs.", "The hull is built from a list of measured and predicted phases of these elements, in the same method. Most of those were relaxed by a learned potential and then loosely by DFT, which in a few left the potential's cell as it was.", "In our tests the cohesive energies of 22 transition metals missed by 0.4 eV per atom on average, and a compound carries its elements' errors in proportion.", "In our tests the cohesive energies of Th to Cm missed by up to 1 eV per atom.", "A label such as K1 counts that element's sites, in the structure's order.", "The formation energy is relative to bcc K, hcp Y (ferromagnetic in r²SCAN+rVV10, unlike the real metal; the moments lower that metal by about 40 meV per Y atom), tetragonal Pa and orthorhombic S₈.", "Our list of phases has no other structure of this formula, so none was compared.", "Few compounds of Pa have been made, so a missing competing phase is likelier than usual.", "A partly filled 5f shell has several states in r²SCAN, and a calculation can end in one that is up to 0.1 eV per atom above the lowest, with another gap and another ranking of the magnetic orders.", "The moments on protactinium are the spins alone, without the orbital moment, which opposes the spin and is usually as large or larger. The real moments on protactinium, and their order, may be quite different, or they may vanish.", "Protactinium has no stable isotope, so this crystal is radioactive.", "r²SCAN+rVV10 can give a metal moments that are too large, or that the real one lacks, and can choose the wrong order."], "caution": "Some of these results are doubtful; see the notes after them.", "values": {"formation_energy_eV_per_atom": -1.952, "energy_above_hull_meV_per_atom": 51, "cohesive_energy_eV_per_atom": 5.12, "band_gap_eV": 0.0, "states_at_fermi_level_per_eV_per_atom": 0.27, "unenhanced_sommerfeld_coefficient_mJ_per_K2_per_mol_of_atoms": 0.63, "density_g_per_cm3": 4.24, "volume_Å3_per_atom": 25.74, "magnetic_order": "antiferromagnetic", "kind_of_order_is_decided_in_this_method": true, "net_moment_μB_per_formula_unit": 0.0, "formation_energy_with_spin_orbit_eV_per_atom": -1.949, "band_gap_with_spin_orbit_eV": 0.0, "states_at_fermi_level_with_spin_orbit_per_eV_per_atom": 0.3, "dimensions_of_bonding": 3, "is_polar": false, "nearest_neighbours_Å": {"Y–S": 2.77, "Pa–S": 2.79, "K–S": 3.14}, "neighbours": {"K1": "6 S (4 at 3.14 and 2 at 3.16 Å) [KS₆ octahedron, angles 79 to 101°]", "K2": "6 S at 3.17 Å [KS₆ octahedron, angles 78 to 102°]", "Y": "6 S at 2.77 Å [YS₆ octahedron]", "Pa": "6 S (2 at 2.79 and 4 at 2.80 Å) [PaS₆ octahedron, angles 86 to 94°]", "S1": "2 Y at 2.77 Å, 1 Pa at 2.79 Å and 3 K (1 at 3.16 and 2 at 3.17 Å)", "S2": "1 Y at 2.77 Å, 2 Pa at 2.80 Å and 3 K (2 at 3.14 and 1 at 3.17 Å)"}, "shortest_distances_of_other_pairs_Å": {"K–K": 4.0, "Y–Y": 4.0, "Pa–Pa": 4.0}, "lowest_mixture_of_other_formulas": [{"formula": "KYS2", "space_group": "R-3m", "share_of_atoms": 0.5, "formation_energy_eV_per_atom": -2.206, "structure_is_from": "the Materials Project"}, {"formula": "K2PaS3", "space_group": "C2/m", "share_of_atoms": 0.25, "formation_energy_eV_per_atom": -1.804, "structure_is_from": "Alexandria"}, {"formula": "KPa2S3", "space_group": "P6_3/mmc", "share_of_atoms": 0.25, "formation_energy_eV_per_atom": -1.797, "structure_is_by_analogy": true}], "energy_above_that_mixture_meV_per_atom": 51}, "structure": {"cell": {"a": 7.025, "b": 4, "c": 7.68, "beta": 107.39}, "sites": [["K", "1a", 0, 0, 0], ["K", "1e", 0.5, 0.5, 0], ["Y", "1f", 0, 0.5, 0.5], ["Pa", "1g", 0.5, 0, 0.5], ["S", "2m", 0.2339, 0, 0.7069], ["S", "2n", 0.2597, 0.5, 0.2899]], "relaxed_in": "r²SCAN+rVV10", "before_relaxation": {"source": "a calculated one from the Alexandria database", "space_group": "P2/m", "cell": {"a": 7.017, "b": 4.017, "c": 7.788, "beta": 107.2}, "sites": [["K", "1a", 0, 0, 0], ["K", "1e", 0.5, 0.5, 0], ["Y", "1f", 0, 0.5, 0.5], ["Pa", "1g", 0.5, 0, 0.5], ["S", "2m", 0.2368, 0, 0.7045], ["S", "2n", 0.264, 0.5, 0.2933]]}}, "notes_on_the_results": {"notes": ["The states at the Fermi level are averaged over about 0.1 eV. Its bands overlap so little that this average may be what gives it most of them, so they and the Sommerfeld coefficient are only rough.", "Through its 6 S, Y shares edges with 2 Y and 4 Pa. Through its 6 S, Pa shares edges with 4 Y and 2 Pa. That count leaves out K.", "It has no gap, as the valence and conduction bands overlap, by at least 0.06 eV. r²SCAN puts the filled 5f levels of protactinium too high and the empty ones too low, which can close a gap.", "With spin–orbit coupling it has no gap, as the valence and conduction bands overlap by at least 0.02 eV. Without it there is none, as they overlap by at least 0.06 eV. The two overlaps come from different k-points, so a change in them needn't all be the coupling's."]}, "run_times": {"relaxation_and_ground_state": ["The learned potential PET-MAD, first guess at the structure, which DFT may not use (8 atoms): 19 s on 4 vCPUs (Intel Xeon).", "r²SCAN+rVV10 single point, 2 runs (8 atoms): 16 s (168 k-points, light settings) and 23 s (48 k-points, spin-polarised) on 4 vCPUs (Intel Xeon).", "r²SCAN+rVV10 single point, 17 runs (spin-polarised): from 9 s (8 atoms, 168 k-points, light settings) to 31 s (32 atoms, 40 k-points, light settings) on 16 vCPUs, summing to 4.9 min.", "r²SCAN+rVV10 relaxation (8 atoms, 200 k-points, spin-polarised, 5 steps): 23 s on 16 vCPUs (Intel Xeon).", "r²SCAN+rVV10 single point with band energies, 2 runs (16 atoms, 240 k-points, spin-polarised): 63 s (bands at 34 k-points) and 71 s (bands at 182 k-points) on 16 vCPUs (Intel Xeon).", "r²SCAN+rVV10 single point with density of states (16 atoms, 56 k-points, 448-point k-mesh for the density of states, spin-polarised): 53 s on 16 vCPUs (Intel Xeon).", "r²SCAN+rVV10+SOC single point with density of states (16 atoms, 56 k-points, 448-point k-mesh for the density of states): 3.0 min on 16 vCPUs (Intel Xeon).", "r²SCAN+rVV10+SOC single point with band energies (16 atoms, 56 k-points, bands at 13 k-points): 61 s on 16 vCPUs (Intel Xeon).", "Together these used 3.4 vCPU-hours."]}}